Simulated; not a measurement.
{"formula": "Y3Se", "space_group": "R-3m", "property": "magnetic moments under pressure", "method": {"name": "r²SCAN+rVV10, from cells of slightly less and more volume with the shape and atoms relaxed, at 0 K", "program": "dft", "known_error": "In our tests of r²SCAN on three strongly magnetic metals, the net moment's fall with pressure was within 12% of the measured one in two of them, but three times too small in YFe₂, and in 29 crystals whose d ln m/d ln V was 1 or more, another meta-GGA found no magnetic order in half, and typically differed by a factor of two in the rest."}, "notes": ["The remaining notes are on the crystal's structure and ground state.", "r²SCAN+rVV10 can give a metal moments that are too large, or that the real one lacks, and can choose the wrong order."], "structure": {"cell": {"a": 3.793, "c": 28.628}, "sites": [["Y", "3a", 0, 0, 0], ["Y", "6c", 0, 0, 0.2317], ["Se", "3b", 0, 0, 0.5]], "relaxed_in": "r²SCAN+rVV10", "starting_structure": "a calculated one from the Alexandria database"}, "values": {"log_moment_slope_with_log_volume": 0.07, "hydrostatic_bulk_modulus_GPa": 53.9}, "ground_state": {"method": "r²SCAN+rVV10", "program": "dft", "energy_above_hull_meV_per_atom": 42, "magnetic_order": "antiferromagnetic"}, "notes_on_the_results": {"notes": ["With 2% less and more volume (steps of 0.02 in ln V), and the shape and atoms relaxed, in the same magnetic order, the pressure changes by +1.12 and −1.04 GPa, which is a bulk modulus of 53.9 GPa. Each 1% of volume changes a by 0.36% and c by 0.29%.", "The integral of the spin density's size, which is 0.57 μB per atom, changes by −0.16% when squeezed and by +0.11% when stretched, so d ln m/d ln V is 0.07."]}, "run_times": {"this_property": ["r²SCAN+rVV10 relaxation in a fixed cell, 5 runs (8 atoms, 392 k-points, spin-polarised): from 11 s (1 step) to 36 s (3 steps) on 16 vCPUs, summing to 1.7 min."]}}